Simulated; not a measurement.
{"formula": "Ca4MgRh", "space_group": "C2/c", "property": "electric field gradients and quadrupole couplings", "method": {"name": "r²SCAN", "program": "dft", "known_error": "In our tests on 74 crystals, 83 quadrupole couplings of various elements lay typically 10% from the measured ones, and within 25% four times in five, though small ones can be far off."}, "notes": ["The gradients are for atoms at rest. Vzz is the tensor's principal value of largest size. A coupling is the size of eQVzz/h, for the isotope's tabulated quadrupole moment Q (Stone, IAEA, INDC(NDS)-0833, 2021). A site's number counts its element's sites in the structure's order."], "caution": "Some of these results are doubtful; see the notes after them.", "values": {"sites": {"Ca1": {"Vzz_1e21_V_per_m2": -2.04, "asymmetry": 0.18, "isotope": "43Ca", "quadrupole_coupling_size_MHz": 2.01, "highest_NQR_line_MHz": 0.43}, "Ca2": {"Vzz_1e21_V_per_m2": 1.54, "asymmetry": 0.85, "isotope": "43Ca", "quadrupole_coupling_size_MHz": 1.52, "highest_NQR_line_MHz": 0.301}, "Mg": {"Vzz_1e21_V_per_m2": -0.44, "asymmetry": 0.54, "Vzz_axis": "at 59° to its shortest bond (to Ca)", "isotope": "25Mg", "quadrupole_coupling_size_MHz": 2.12, "highest_NQR_line_MHz": 0.606}, "Rh": {"Vzz_1e21_V_per_m2": -11.4, "asymmetry": 0.44}}}, "structure": {"cell": {"a": 9.296, "b": 13.614, "c": 6.317, "beta": 109.39}, "sites": [["Ca", "8f", 0.1049, 0.1632, 0.0543], ["Ca", "8f", 0.2255, 0.4211, 0.3679], ["Mg", "4e", 0, 0.6252, 0.25], ["Rh", "4e", 0, 0.0006, 0.25]], "relaxed_in": "r²SCAN", "starting_structure": "a calculated one from the Alexandria database"}, "ground_state": {"method": "r²SCAN", "program": "dft", "energy_above_hull_meV_per_atom": 29, "magnetic_order": "none"}, "notes_on_the_results": {"notes": ["At Ca1, Ca2 and Rh, a coarser mesh of k-points may change the gradient by up to a quarter, or by 0.04 × 10²¹ V/m² where it is small.", "Where the asymmetry is near 1, Vzz's sign and axis say little."]}, "run_times": {"this_property": ["r²SCAN single point with electric field gradients, 2 runs (12 atoms): 13 s (252 k-points) and 26 s (588 k-points) on 16 vCPUs (AMD EPYC)."]}}